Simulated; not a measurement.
{"formula": "ZnSnAs2", "space_group": "I-42d", "property": "the electronic and static permittivities, Born charges and optical vibrations at Γ", "method": {"name": "the dielectric response, starting from the crystal as relaxed in revPBE+D3", "program": "our DFT code", "as_run": ["Our DFT code calculated the response to a field and the vibrations at Γ by perturbation theory in revPBE+D3, for the relaxed crystal. The k-mesh may be coarse for the vibrations. It wasn't refined further, since a small error in their forces would change the static permittivity by under 4%."], "in_general": "Perturbation theory gives the electronic permittivity and, except in most magnets, the Born charges. Where it can't take the ground state's functional, another stands in. Harmonic vibrations give the ions' part. Against measurements, r²SCAN's electronic permittivity was typically 5% off (HSE06's 2%), at worst 31% high or 66% low, and the top frequency 3%. Across 120 crystals, r²SCAN's static permittivity was typically 4% off below 20, and 21% above. Our DFT code gives the electrons' response and force constants. A repeat uses VASP. Our own scripts take slopes where runs give only forces or Berry phases, impose symmetry and sum rules, find the modes, and apply Gonze and Lee's formulas.", "caveats": ["In our tests r²SCAN's ε∞ was 7% above measurement in GaAs, but 29% in Cu₂O, whose band edge has d states."]}, "notes": ["Our DFT code calculated the response to a field and the vibrations at Γ by perturbation theory in revPBE+D3, for the relaxed crystal. The k-mesh may be coarse for the vibrations. It wasn't refined further, since a small error in their forces would change the static permittivity by under 4%."], "caution": "Some of these results are doubtful; see the notes after them.", "structure": {"cell": {"a": 5.827, "c": 11.694}, "sites": [["Zn", "4a", 0, 0, 0], ["Sn", "4b", 0, 0, 0.5], ["As", "8d", 0.2247, 0.25, 0.125]], "relaxed_in": "revPBE+D3", "starting_structure": "a measured one from the Crystallography Open Database"}, "values": {"electronic_permittivity": null, "static_permittivity": null, "refractive_index": null, "birefringence": null, "lowest_optical_vibration_at_Γ_in_cm⁻¹": null, "highest_vibration_at_Γ_without_the_longitudinal_shift_in_cm⁻¹": null, "highest_vibration_at_Γ_with_the_longitudinal_shift_in_cm⁻¹": null}, "notes_on_the_results": {"notes": ["This tool's values are printed only as calculated, and are too unsure to count as results. In revPBE+D3 the gap is only 0.08 eV, which is under the limit that we set for relying on the response to a field.", "Electronic permittivity ε∞, with the ions held: 17.75 in the plane of a and b and 17.65 along c, with a mean of 17.72. Well below the gap and above the vibrations, the mean gives a refractive index of 4.210, and the birefringence is 0.012, with the lower index for a field along c. In revPBE+D3, whose gaps are usually too narrow, the least direct gap is only 0.08 eV, so the index and the figures that follow from it may be too large. In our tests r²SCAN's ε∞ was 7% above measurement in GaAs, but 29% in Cu₂O, whose band edge has d states.", "Born charges in e, as means over directions: Zn +1.84, Sn +2.32, As −2.08 (principal values −2.33, −2.01 and −1.91).", "Static permittivity, with the ions free and the cell held: 19.7 in the plane of a and b and 19.8 along c, with a mean of 19.7. Of the 2.00 that the ions add to the mean, 0.62 comes from the vibration at 236 cm⁻¹ (kinetic energy 56% As and 42% Zn), 0.49 from that at 234 cm⁻¹ (59% As, 27% Sn and 15% Zn) and 0.44 from that at 231 cm⁻¹ (63% As and 34% Sn). The lowest vibration that adds 0.1 or more is at 230 cm⁻¹ (63% As and 36% Sn), and adds 0.13. The polar vibrations' mean frequency, weighted by what each adds and taken over inverse squares, is 235 cm⁻¹. That leaves out those under 230 cm⁻¹, which together add only 0.09.", "Optical vibrations at Γ, without the longitudinal shift, in cm⁻¹: 53* (×2), 73*, 78, 82* (×2), 171* (×2), 188, 188, 194, 206, 230* (×2), 231*, 234* (×2), 236* (×2), 243, 249*. Those marked * are infrared-active. The lowest one's kinetic energy is 39% As, 31% Sn and 31% Zn, and the highest one's 59% As and 41% Zn. With the field that a long polar wave brings, the highest frequency in any direction is 256 cm⁻¹."], "on_the_method": {"caveats": ["This tool's values are printed only as calculated, and are too unsure to count as results.", "In revPBE+D3, whose gaps are usually too narrow, the least direct gap is only 0.08 eV, so the index and the figures that follow from it may be too large."]}}, "run_times": {"this_calculation": ["Our DFT code, revPBE+D3 DFPT Γ-point phonons, permittivity and Born charges with their ground state (8 atoms, 200 k-points, 3,360-point non-uniform k-mesh for the field's response in a reduced basis): 9.5 min on 32 vCPUs (AMD EPYC)."]}}